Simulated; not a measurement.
{"formula": "MgGa3", "space_group": "I4/mmm", "property": "barrier to an atom's migration", "of": {"atom": "Ga", "mechanism": "vacancy", "path": "the easiest"}, "method": {"name": "a search for hops in the learned potential PET-MAD, which gave no path to be calculated in r²SCAN", "program": "UPET 0.3.1 and ASE 3.30", "known_error": "For vacancies in eight pure metals in our tests, plain r²SCAN missed measured barriers by 0.12 eV on average."}, "notes": ["Within one search, any second potential only recalculates the energies, with no atom moved, and its figures aren't given here."], "caution": "The crystal's structure or ground state is in some doubt; see the notes after the results.", "structure": {"cell": {"a": 4.092, "c": 8.532}, "sites": [["Mg", "2a", 0, 0, 0], ["Ga", "2b", 0, 0, 0.5], ["Ga", "4d", 0, 0.5, 0.25]], "relaxed_in": "r²SCAN", "starting_structure": "a calculated one from the Alexandria database"}, "values": {"barrier_eV": null}, "ground_state": {"method": "r²SCAN", "program": "dft", "energy_above_hull_meV_per_atom": 90, "magnetic_order": "none"}, "notes_on_the_results": {"notes": ["No barrier is given, since the perfect crystal is unstable in the learned potential PET-MAD: relaxed from small random shifts, its atoms end up to 1.4 Å from their sites, and its energy falls by 21 meV per atom, which is too far for the search to follow hops between those sites. That rests on structures that the potential relaxed and DFT didn't.", "The remaining notes are on the crystal's structure and ground state.", "Another structure of this formula, one from the Materials Project in space group Pm-3m, lies 11 meV per atom below the crystal."]}, "run_times": {"this_property": ["The learned potential PET-MAD, relaxations and nudged elastic bands for a vacancy's hops, unfinished (63 atoms): 54 s on 16 vCPUs (AMD EPYC)."]}}